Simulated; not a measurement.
{"series": "Ions by the loss of X from BHX, in the gas", "what_changes": "the ligand X", "about": "These values are gathered from the members' own records, and the series may have further members that aren't given here. A pair of members is compared in the methods that have both. The methods disagree on it if two put it in opposite orders, each by more than any stated margin, and it's otherwise too close to tell if one is within that margin. Signs are counted likewise. A percentage is null where the mean size is within the margin. Agreement between methods doesn't show that they're right.", "quantities": [{"quantity": "the threshold at 0 K of dissociative attachment, with the electron on what is lost, in eV", "methods_and_checks": ["A threshold is the least energy that an electron has to bring for the parts at rest, with no barrier or resonance calculated, and a negative one means that the step gives out energy. Single points in PySCF, in a triple-zeta basis with diffuse functions (quadruple zeta for CCSD(T)), on ωB97X-D3(BJ) structures, with a shared spin–orbit shift and, unless the value is vertical, zero-point energy. A member may never have been made. Each ion has the lowest form that any start reached. Other isomers weren't searched for, and may lie lower. Thresholds of attachment aren't checked against measurements."], "members": [{"member": "e⁻ + BH2 → BH + H⁻ (X = H)", "ωB97M-V": 2.7, "PBE0-D3(BJ)": 3.14, "r²SCAN-D4": 3.25, "B2GP-PLYP-D3(BJ)": 3.1, "CCSD(T)": 2.67}, {"member": "e⁻ + BHMe → BH + CH3⁻ (X = Me)", "ωB97M-V": 3.51, "PBE0-D3(BJ)": 3.96, "r²SCAN-D4": 4.04, "B2GP-PLYP-D3(BJ)": 3.69, "CCSD(T)": 3.37}, {"member": "e⁻ + BHEt → BH + C2H5⁻ (X = Et)", "ωB97M-V": 3.64, "PBE0-D3(BJ)": 4.1, "r²SCAN-D4": 4.16, "B2GP-PLYP-D3(BJ)": 3.83, "CCSD(T)": 3.52}, {"member": "e⁻ + BHF → BH + F⁻ (X = F)", "ωB97M-V": 2.95, "PBE0-D3(BJ)": 3.34, "r²SCAN-D4": 3.52, "B2GP-PLYP-D3(BJ)": 3.08, "CCSD(T)": 2.86}, {"member": "e⁻ + BHCl → BH + Cl⁻ (X = Cl)", "ωB97M-V": 0.81, "PBE0-D3(BJ)": 1.26, "r²SCAN-D4": 1.4, "B2GP-PLYP-D3(BJ)": 0.99, "CCSD(T)": 0.76}, {"member": "e⁻ + BHBr → BH + Br⁻ (X = Br)", "ωB97M-V": 0.28, "PBE0-D3(BJ)": 0.74, "r²SCAN-D4": 0.89, "B2GP-PLYP-D3(BJ)": 0.48, "CCSD(T)": 0.23}, {"member": "e⁻ + BHI → BH + I⁻ (X = I)", "ωB97M-V": -0.26, "PBE0-D3(BJ)": 0.23, "r²SCAN-D4": 0.37, "B2GP-PLYP-D3(BJ)": -0.02, "CCSD(T)": -0.28}, {"member": "e⁻ + BH(NH2) → BH + NH2⁻ (X = NH2, amido)", "ωB97M-V": 4.34, "PBE0-D3(BJ)": 4.8, "r²SCAN-D4": 4.88, "B2GP-PLYP-D3(BJ)": 4.48, "CCSD(T)": 4.17}, {"member": "e⁻ + BH(NMe2) → BH + NMe2⁻ (X = NMe2, dimethylamido)", "ωB97M-V": 4.11, "PBE0-D3(BJ)": 4.5, "r²SCAN-D4": 4.55, "B2GP-PLYP-D3(BJ)": 4.29, "CCSD(T)": 4.03}, {"member": "e⁻ + BH(NEtMe) → BH + NEtMe⁻ (X = NEtMe, ethylmethylamido)", "ωB97M-V": 3.96, "PBE0-D3(BJ)": 4.36, "r²SCAN-D4": 4.41, "B2GP-PLYP-D3(BJ)": 4.14, "CCSD(T)": 3.89}, {"member": "e⁻ + BH(NEt2) → BH + NEt2⁻ (X = NEt2, diethylamido)", "ωB97M-V": 3.85, "PBE0-D3(BJ)": 4.26, "r²SCAN-D4": 4.28, "B2GP-PLYP-D3(BJ)": 4.03, "CCSD(T)": 3.77}, {"member": "e⁻ + BH(OH) → BH + OH⁻ (X = OH, hydroxo)", "ωB97M-V": 3.82, "PBE0-D3(BJ)": 4.25, "r²SCAN-D4": 4.36, "B2GP-PLYP-D3(BJ)": 3.93, "CCSD(T)": 3.66}, {"member": "e⁻ + BH(OMe) → BH + OCH3⁻ (X = OMe, methoxo)", "ωB97M-V": 3.53, "PBE0-D3(BJ)": 3.89, "r²SCAN-D4": 3.99, "B2GP-PLYP-D3(BJ)": 3.7, "CCSD(T)": 3.45}, {"member": "e⁻ + BH(OEt) → BH + OEt⁻ (X = OEt, ethoxo)", "ωB97M-V": 3.44, "PBE0-D3(BJ)": 3.79, "r²SCAN-D4": 3.87, "B2GP-PLYP-D3(BJ)": 3.6, "CCSD(T)": 3.34}, {"member": "e⁻ + BH(OiPr) → BH + OiPr⁻ (X = OiPr, isopropoxo)", "ωB97M-V": 3.37, "PBE0-D3(BJ)": 3.73, "r²SCAN-D4": 3.81, "B2GP-PLYP-D3(BJ)": 3.52, "CCSD(T)": 3.25}, {"member": "e⁻ + BH(OtBu) → BH + OtBu⁻ (X = OtBu, tert-butoxo)", "ωB97M-V": 3.31, "PBE0-D3(BJ)": 3.7, "r²SCAN-D4": 3.77, "B2GP-PLYP-D3(BJ)": 3.47, "CCSD(T)": 3.18}], "agreement": {"margin": 0.05, "all methods": {"on_each_member's_sign": {"agree": 15, "disagree": 1}, "on_each_pair's_order": {"agree": 114, "disagree": 2, "too_close_to_tell": 4}}, "PBE0-D3(BJ) against ωB97M-V": {"on_each_member's_sign": {"agree": 15, "disagree": 1}, "on_each_pair's_order": {"agree": 117, "disagree": 0, "too_close_to_tell": 3}, "mean_difference": 0.418, "mean_absolute_difference_as_percent_of_the_mean_size": 14.0, "mean_absolute_difference_in_changes_between_members_as_percent_of_their_mean_size": 3.5}, "r²SCAN-D4 against ωB97M-V": {"on_each_member's_sign": {"agree": 15, "disagree": 1}, "on_each_pair's_order": {"agree": 116, "disagree": 0, "too_close_to_tell": 4}, "mean_difference": 0.512, "mean_absolute_difference_as_percent_of_the_mean_size": 17.1, "mean_absolute_difference_in_changes_between_members_as_percent_of_their_mean_size": 5.5}, "B2GP-PLYP-D3(BJ) against ωB97M-V": {"on_each_member's_sign": {"agree": 15, "disagree": 0, "too_close_to_tell": 1}, "on_each_pair's_order": {"agree": 116, "disagree": 0, "too_close_to_tell": 4}, "mean_difference": 0.184, "mean_absolute_difference_as_percent_of_the_mean_size": 6.2, "mean_absolute_difference_in_changes_between_members_as_percent_of_their_mean_size": 4.1}, "CCSD(T) against ωB97M-V": {"on_each_member's_sign": {"agree": 16, "disagree": 0}, "on_each_pair's_order": {"agree": 117, "disagree": 0, "too_close_to_tell": 3}, "mean_difference": -0.0931, "mean_absolute_difference_as_percent_of_the_mean_size": 3.1, "mean_absolute_difference_in_changes_between_members_as_percent_of_their_mean_size": 3.6}}}, {"quantity": "the threshold at 0 K of dissociative ionisation, in eV", "methods_and_checks": ["A threshold is the least energy that an electron has to bring for the parts at rest, with no barrier or resonance calculated, and a negative one means that the step gives out energy. Single points in PySCF, in a triple-zeta basis with diffuse functions (quadruple zeta for CCSD(T)), on ωB97X-D3(BJ) structures, with a shared spin–orbit shift and, unless the value is vertical, zero-point energy. A member may never have been made. Each ion has the lowest form that any start reached. Other isomers weren't searched for, and may lie lower. The check that follows covers only the members that are marked as within it. On 16 measured thresholds of dissociative ionisation (of halomethanes, three hydrides and three carbonyls), ωB97M-V is off by a mean of 0.25 eV (2.1%), which passes the limit of 3% that was set beforehand, as do its trends."], "members": [{"member": "e⁻ + BH2 → BH⁺ + H + 2 e⁻ (X = H)", "ωB97M-V": 13.2, "PBE0-D3(BJ)": 13.25, "r²SCAN-D4": 13.28, "B2GP-PLYP-D3(BJ)": 13.12, "CCSD(T)": 13.18}, {"member": "e⁻ + BHMe → BH⁺ + CH3 + 2 e⁻ (X = Me)", "ωB97M-V": 13.3, "PBE0-D3(BJ)": 13.42, "r²SCAN-D4": 13.27, "B2GP-PLYP-D3(BJ)": 13.16, "CCSD(T)": 13.21}, {"member": "e⁻ + BHEt → BH⁺ + C2H5 + 2 e⁻ (X = Et)", "ωB97M-V": 13.14, "PBE0-D3(BJ)": 13.24, "r²SCAN-D4": 13.09, "B2GP-PLYP-D3(BJ)": 13.01, "CCSD(T)": 13.08}, {"member": "e⁻ + BHF → BH⁺ + F + 2 e⁻ (X = F)", "ωB97M-V": 16.03, "PBE0-D3(BJ)": 16.09, "r²SCAN-D4": 16.17, "B2GP-PLYP-D3(BJ)": 15.95, "CCSD(T)": 15.99}, {"member": "e⁻ + BHCl → BH⁺ + Cl + 2 e⁻ (X = Cl)", "ωB97M-V": 14.14, "PBE0-D3(BJ)": 14.3, "r²SCAN-D4": 14.33, "B2GP-PLYP-D3(BJ)": 14.01, "CCSD(T)": 14.06}, {"member": "e⁻ + BHBr → BH⁺ + Br + 2 e⁻ (X = Br)", "ωB97M-V": 13.26, "PBE0-D3(BJ)": 13.53, "r²SCAN-D4": 13.57, "B2GP-PLYP-D3(BJ)": 13.23, "CCSD(T)": 13.27}, {"member": "e⁻ + BHI → BH⁺ + I + 2 e⁻ (X = I)", "ωB97M-V": 12.4, "PBE0-D3(BJ)": 12.73, "r²SCAN-D4": 12.73, "B2GP-PLYP-D3(BJ)": 12.41, "CCSD(T)": 12.44}, {"member": "e⁻ + BH(NH2) → BH⁺ + NH2 + 2 e⁻ (X = NH2, amido)", "ωB97M-V": 14.75, "PBE0-D3(BJ)": 14.86, "r²SCAN-D4": 14.77, "B2GP-PLYP-D3(BJ)": 14.64, "CCSD(T)": 14.67}, {"member": "e⁻ + BH(NMe2) → BH⁺ + NMe2 + 2 e⁻ (X = NMe2, dimethylamido)", "ωB97M-V": 14.31, "PBE0-D3(BJ)": 14.42, "r²SCAN-D4": 14.31, "B2GP-PLYP-D3(BJ)": 14.27, "CCSD(T)": 14.33}, {"member": "e⁻ + BH(NEtMe) → BH⁺ + NEtMe + 2 e⁻ (X = NEtMe, ethylmethylamido)", "ωB97M-V": 14.27, "PBE0-D3(BJ)": 14.38, "r²SCAN-D4": 14.27, "B2GP-PLYP-D3(BJ)": 14.22, "CCSD(T)": 14.3}, {"member": "e⁻ + BH(NEt2) → BH⁺ + NEt2 + 2 e⁻ (X = NEt2, diethylamido)", "ωB97M-V": 14.26, "PBE0-D3(BJ)": 14.36, "r²SCAN-D4": 14.24, "B2GP-PLYP-D3(BJ)": 14.22, "CCSD(T)": 14.28}, {"member": "e⁻ + BH(OH) → BH⁺ + OH + 2 e⁻ (X = OH, hydroxo)", "ωB97M-V": 15.27, "PBE0-D3(BJ)": 15.35, "r²SCAN-D4": 15.33, "B2GP-PLYP-D3(BJ)": 15.18, "CCSD(T)": 15.23}, {"member": "e⁻ + BH(OMe) → BH⁺ + OCH3 + 2 e⁻ (X = OMe, methoxo)", "ωB97M-V": 14.74, "PBE0-D3(BJ)": 14.79, "r²SCAN-D4": 14.74, "B2GP-PLYP-D3(BJ)": 14.72, "CCSD(T)": 14.77}, {"member": "e⁻ + BH(OEt) → BH⁺ + OEt + 2 e⁻ (X = OEt, ethoxo)", "note": "OEt keeps 1 imaginary mode, of up to 64i cm⁻¹, which pushing the atoms that way didn't remove.", "ωB97M-V": 14.73, "PBE0-D3(BJ)": 14.78, "r²SCAN-D4": 14.73, "B2GP-PLYP-D3(BJ)": 14.72, "CCSD(T)": 14.77}, {"member": "e⁻ + BH(OiPr) → BH⁺ + OiPr + 2 e⁻ (X = OiPr, isopropoxo)", "ωB97M-V": 14.83, "PBE0-D3(BJ)": 14.89, "r²SCAN-D4": 14.84, "B2GP-PLYP-D3(BJ)": 14.81, "CCSD(T)": 14.86}, {"member": "e⁻ + BH(OtBu) → BH⁺ + OtBu + 2 e⁻ (X = OtBu, tert-butoxo)", "ωB97M-V": 14.83, "PBE0-D3(BJ)": 14.89, "r²SCAN-D4": 14.84, "B2GP-PLYP-D3(BJ)": 14.81, "CCSD(T)": 14.85}], "agreement": {"margin": 0.05, "all methods": {"on_each_member's_sign": {"agree": 16, "disagree": 0}, "on_each_pair's_order": {"agree": 105, "disagree": 4, "too_close_to_tell": 11}}, "PBE0-D3(BJ) against ωB97M-V": {"on_each_member's_sign": {"agree": 16, "disagree": 0}, "on_each_pair's_order": {"agree": 109, "disagree": 0, "too_close_to_tell": 11}, "mean_difference": 0.114, "mean_absolute_difference_as_percent_of_the_mean_size": 0.8, "mean_absolute_difference_in_changes_between_members_as_percent_of_their_mean_size": 7.4}, "r²SCAN-D4 against ωB97M-V": {"on_each_member's_sign": {"agree": 16, "disagree": 0}, "on_each_pair's_order": {"agree": 108, "disagree": 2, "too_close_to_tell": 10}, "mean_difference": 0.0656, "mean_absolute_difference_as_percent_of_the_mean_size": 0.5, "mean_absolute_difference_in_changes_between_members_as_percent_of_their_mean_size": 11.3}, "B2GP-PLYP-D3(BJ) against ωB97M-V": {"on_each_member's_sign": {"agree": 16, "disagree": 0}, "on_each_pair's_order": {"agree": 111, "disagree": 0, "too_close_to_tell": 9}, "mean_difference": -0.0613, "mean_absolute_difference_as_percent_of_the_mean_size": 0.4, "mean_absolute_difference_in_changes_between_members_as_percent_of_their_mean_size": 5.2}, "CCSD(T) against ωB97M-V": {"on_each_member's_sign": {"agree": 16, "disagree": 0}, "on_each_pair's_order": {"agree": 111, "disagree": 0, "too_close_to_tell": 9}, "mean_difference": -0.0106, "mean_absolute_difference_as_percent_of_the_mean_size": 0.3, "mean_absolute_difference_in_changes_between_members_as_percent_of_their_mean_size": 5.0}}}, {"quantity": "the threshold at 0 K of dissociative attachment, with the electron on what remains, in eV", "methods_and_checks": ["A threshold is the least energy that an electron has to bring for the parts at rest, with no barrier or resonance calculated, and a negative one means that the step gives out energy. Single points in PySCF, in a triple-zeta basis with diffuse functions (quadruple zeta for CCSD(T)), on ωB97X-D3(BJ) structures, with a shared spin–orbit shift and, unless the value is vertical, zero-point energy. A member may never have been made. Each ion has the lowest form that any start reached. Other isomers weren't searched for, and may lie lower. Thresholds of attachment aren't checked against measurements."], "members": [{"member": "e⁻ + BH2 → BH⁻ + H (X = H)", "ωB97M-V": 3.32, "PBE0-D3(BJ)": 3.34, "r²SCAN-D4": 3.4, "B2GP-PLYP-D3(BJ)": 3.46, "CCSD(T)": 3.29}, {"member": "e⁻ + BHMe → BH⁻ + CH3 (X = Me)", "ωB97M-V": 3.43, "PBE0-D3(BJ)": 3.51, "r²SCAN-D4": 3.39, "B2GP-PLYP-D3(BJ)": 3.49, "CCSD(T)": 3.32}, {"member": "e⁻ + BHEt → BH⁻ + C2H5 (X = Et)", "ωB97M-V": 3.26, "PBE0-D3(BJ)": 3.32, "r²SCAN-D4": 3.2, "B2GP-PLYP-D3(BJ)": 3.35, "CCSD(T)": 3.19}, {"member": "e⁻ + BHF → BH⁻ + F (X = F)", "ωB97M-V": 6.15, "PBE0-D3(BJ)": 6.18, "r²SCAN-D4": 6.28, "B2GP-PLYP-D3(BJ)": 6.29, "CCSD(T)": 6.1}, {"member": "e⁻ + BHCl → BH⁻ + Cl (X = Cl)", "ωB97M-V": 4.26, "PBE0-D3(BJ)": 4.39, "r²SCAN-D4": 4.45, "B2GP-PLYP-D3(BJ)": 4.35, "CCSD(T)": 4.18}, {"member": "e⁻ + BHBr → BH⁻ + Br (X = Br)", "ωB97M-V": 3.38, "PBE0-D3(BJ)": 3.62, "r²SCAN-D4": 3.69, "B2GP-PLYP-D3(BJ)": 3.56, "CCSD(T)": 3.39}, {"member": "e⁻ + BHI → BH⁻ + I (X = I)", "ωB97M-V": 2.53, "PBE0-D3(BJ)": 2.82, "r²SCAN-D4": 2.85, "B2GP-PLYP-D3(BJ)": 2.75, "CCSD(T)": 2.56}, {"member": "e⁻ + BH(NH2) → BH⁻ + NH2 (X = NH2, amido)", "ωB97M-V": 4.87, "PBE0-D3(BJ)": 4.95, "r²SCAN-D4": 4.89, "B2GP-PLYP-D3(BJ)": 4.98, "CCSD(T)": 4.79}, {"member": "e⁻ + BH(NMe2) → BH⁻ + NMe2 (X = NMe2, dimethylamido)", "ωB97M-V": 4.44, "PBE0-D3(BJ)": 4.51, "r²SCAN-D4": 4.42, "B2GP-PLYP-D3(BJ)": 4.61, "CCSD(T)": 4.44}, {"member": "e⁻ + BH(NEtMe) → BH⁻ + NEtMe (X = NEtMe, ethylmethylamido)", "ωB97M-V": 4.39, "PBE0-D3(BJ)": 4.47, "r²SCAN-D4": 4.38, "B2GP-PLYP-D3(BJ)": 4.56, "CCSD(T)": 4.41}, {"member": "e⁻ + BH(NEt2) → BH⁻ + NEt2 (X = NEt2, diethylamido)", "ωB97M-V": 4.38, "PBE0-D3(BJ)": 4.45, "r²SCAN-D4": 4.36, "B2GP-PLYP-D3(BJ)": 4.55, "CCSD(T)": 4.4}, {"member": "e⁻ + BH(OH) → BH⁻ + OH (X = OH, hydroxo)", "ωB97M-V": 5.39, "PBE0-D3(BJ)": 5.44, "r²SCAN-D4": 5.45, "B2GP-PLYP-D3(BJ)": 5.52, "CCSD(T)": 5.34}, {"member": "e⁻ + BH(OMe) → BH⁻ + OCH3 (X = OMe, methoxo)", "ωB97M-V": 4.86, "PBE0-D3(BJ)": 4.88, "r²SCAN-D4": 4.85, "B2GP-PLYP-D3(BJ)": 5.06, "CCSD(T)": 4.89}, {"member": "e⁻ + BH(OEt) → BH⁻ + OEt (X = OEt, ethoxo)", "note": "OEt keeps 1 imaginary mode, of up to 64i cm⁻¹, which pushing the atoms that way didn't remove.", "ωB97M-V": 4.85, "PBE0-D3(BJ)": 4.87, "r²SCAN-D4": 4.84, "B2GP-PLYP-D3(BJ)": 5.06, "CCSD(T)": 4.89}, {"member": "e⁻ + BH(OiPr) → BH⁻ + OiPr (X = OiPr, isopropoxo)", "ωB97M-V": 4.95, "PBE0-D3(BJ)": 4.98, "r²SCAN-D4": 4.95, "B2GP-PLYP-D3(BJ)": 5.15, "CCSD(T)": 4.98}, {"member": "e⁻ + BH(OtBu) → BH⁻ + OtBu (X = OtBu, tert-butoxo)", "ωB97M-V": 4.95, "PBE0-D3(BJ)": 4.98, "r²SCAN-D4": 4.95, "B2GP-PLYP-D3(BJ)": 5.15, "CCSD(T)": 4.97}], "agreement": {"margin": 0.05, "all methods": {"on_each_member's_sign": {"agree": 16, "disagree": 0}, "on_each_pair's_order": {"agree": 105, "disagree": 4, "too_close_to_tell": 11}}, "PBE0-D3(BJ) against ωB97M-V": {"on_each_member's_sign": {"agree": 16, "disagree": 0}, "on_each_pair's_order": {"agree": 110, "disagree": 0, "too_close_to_tell": 10}, "mean_difference": 0.0813, "mean_absolute_difference_as_percent_of_the_mean_size": 1.9, "mean_absolute_difference_in_changes_between_members_as_percent_of_their_mean_size": 7.2}, "r²SCAN-D4 against ωB97M-V": {"on_each_member's_sign": {"agree": 16, "disagree": 0}, "on_each_pair's_order": {"agree": 109, "disagree": 2, "too_close_to_tell": 9}, "mean_difference": 0.0588, "mean_absolute_difference_as_percent_of_the_mean_size": 1.8, "mean_absolute_difference_in_changes_between_members_as_percent_of_their_mean_size": 11.6}, "B2GP-PLYP-D3(BJ) against ωB97M-V": {"on_each_member's_sign": {"agree": 16, "disagree": 0}, "on_each_pair's_order": {"agree": 112, "disagree": 0, "too_close_to_tell": 8}, "mean_difference": 0.155, "mean_absolute_difference_as_percent_of_the_mean_size": 3.6, "mean_absolute_difference_in_changes_between_members_as_percent_of_their_mean_size": 5.3}, "CCSD(T) against ωB97M-V": {"on_each_member's_sign": {"agree": 16, "disagree": 0}, "on_each_pair's_order": {"agree": 111, "disagree": 0, "too_close_to_tell": 9}, "mean_difference": -0.0169, "mean_absolute_difference_as_percent_of_the_mean_size": 1.0, "mean_absolute_difference_in_changes_between_members_as_percent_of_their_mean_size": 5.3}}}]}